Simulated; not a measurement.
{"formula": "Rb2ZnBr4", "space_group": "P2_1/c", "property": "lattice thermal conductivity", "of": {"temperature_K": 600}, "method": {"name": "the phonons' Boltzmann equation by relaxation times, with three-phonon and isotope scattering, and wave-like tunnelling between branches, on forces from r²SCAN+rVV10", "program": "The DFT code and phono3py 4.13, with our own scripts for the force constants", "known_error": "In our tests near 300 K, some in PBEsol, crystals that were too anharmonic for this method or had imaginary modes came out at 0.3 to 4 times the measured value."}, "notes": ["The crystal is taken as perfectly ordered, and any mixing of its elements on one kind of site, as in a solid solution, would usually lower the conductivity, and greatly if their masses differ widely.", "An element's sites are numbered in the order in which the structure lists them.", "Wavevectors q are in the reciprocal axes of the conventional cell.", "The remaining notes are on the crystal's structure and ground state.", "The gap of a halide in r²SCAN+rVV10 is typically 25 to 35% too narrow, by our tests."], "caution": "Some of these results are doubtful; see the notes after them.", "structure": {"cell": {"a": 7.487, "b": 9.576, "c": 15.439, "beta": 120.88}, "sites": [["Rb", "4e", 0.1035, 0.0104, 0.3253], ["Rb", "4e", 0.3409, 0.1186, 0.1065], ["Zn", "4e", 0.3272, 0.7246, 0.0777], ["Br", "4e", 0.1012, 0.6875, 0.6332], ["Br", "4e", 0.2169, 0.6691, 0.4165], ["Br", "4e", 0.344, 0.0241, 0.5813], ["Br", "4e", 0.3304, 0.1897, 0.8041]], "relaxed_in": "r²SCAN+rVV10", "starting_structure": "a calculated one from the Materials Project"}, "values": {"conductivity_W_per_m_K": null}, "ground_state": {"method": "r²SCAN+rVV10", "program": "dft", "energy_above_hull_meV_per_atom": 0, "magnetic_order": "none"}, "notes_on_the_results": {"notes": ["The conductivity isn't settled, since the fitted force constants give imaginary phonons, among them one of 7i cm⁻¹ at q = (1/2, 1/2, 0) (in the Brillouin zone of P2_1/c), with 61% of its kinetic energy on Br (23% on Br2 and 19% on Br1) and 37% on Rb (27% on Rb2), which may be the fit's error or a real instability.", "With the imaginary modes simply left out, phono3py gives 0.20 W/(m K) at 600 K, as a mean over directions, with principal values from 0.20 to 0.21. That is by relaxation times and tunnelling, and without four-phonon scattering. It may be far off, and counts as no value. In our test in DFT, five real crystals with modes of up to 110i cm⁻¹ came out at 0.3 to 1.9 times their measured conductivities.", "Its harmonic spectrum, by frozen waves, leaves it unsettled whether any mode is imaginary. The lowest came out at 7i cm⁻¹ at q = (1/2, 1/2, 0)."]}, "run_times": {"this_property": ["Drawing of randomly displaced supercells: 3 s on 4 vCPUs (AMD EPYC).", "r²SCAN+rVV10 single point, 74 runs: from 9 s (84 atoms, 1 k-point) to 37 s (140 atoms, 2 k-points) on 16 vCPUs (AMD EPYC), summing to 25 min.", "r²SCAN DFPT permittivity and Born charges with their ground state (28 atoms, 12 k-points, further k-points of its own for the field's response): 35 s on 16 vCPUs (AMD EPYC).", "phono3py, harmonic phonons, after a fit of force constants to given forces (28 atoms, 189 q-points): 5.5 min on 16 vCPUs (AMD EPYC).", "phono3py, phonon Boltzmann transport by relaxation times with three-phonon scattering, after a fit of force constants to given forces (28 atoms, 189 q-points): 6.1 min on 16 vCPUs (AMD EPYC).", "Together these used 9.9 vCPU-hours."]}}